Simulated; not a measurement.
{"formula": "Rb3Y2NpSe6", "space_group": "C2/m", "property": "Mössbauer parameters", "of": {"nucleus": "237Np"}, "method": {"name": "r²SCAN+rVV10", "program": "dft", "known_error": "In our tests its isomer shifts missed 6 measured ones by 6 mm/s on average, of a range of 92."}, "notes": ["The parameters are for atoms at rest. They are calculated with harder PAW data than usual. Velocities are for the γ ray of 59.54 keV. The coupling is eQVzz, for the ground level's tabulated quadrupole moment Q of +3886 mb (Stone, IAEA, INDC(NDS)-0833, 2021).", "The isomer shift is against NpAl₂, from the density at the nucleus by a straight line that is fitted to the measured shifts of 6 sites. So few sites, of which only one is in a metal, make the known error itself unsure. The one of Np(VI) was missed by 16 mm/s when it was left out of the fit. We haven't compared this nucleus's calculated couplings with measured ones.", "Spin–orbit coupling is left out, which can move the gradients at and beside Np. In our tests it moved some heavy elements' by next to nothing, and Bi's in Bi₂Se₃ by over half.", "The gradients are those of the magnetic state, whose order, uneven filling of the orbitals or slight distortion can give a site a gradient or an asymmetry that the structure's symmetry forbids.", "The remaining notes are on the crystal's structure and ground state.", "A partly filled 5f shell has several states in r²SCAN, and a calculation can end in one that is up to 0.1 eV per atom above the lowest, with another gap and another ranking of the magnetic orders.", "The ground state's moments on neptunium are the spins alone, without the orbital moments that spin–orbit coupling brings. The real moments on neptunium, and their order, may be quite different, or they may vanish.", "r²SCAN puts the filled 5f levels of neptunium too high and the empty ones too low, so the real gap may be much wider than r²SCAN's.", "With spin–orbit coupling a gap in r²SCAN+rVV10 is usually too narrow, so it needn't be nearer the real one than the gap without.", "r²SCAN+rVV10 can choose the wrong magnetic order, or give one to a crystal that really has none."], "caution": "The crystal's structure or ground state is in some doubt; see the notes after the results.", "structure": {"cell": {"a": 7.349, "b": 12.741, "c": 8.271, "beta": 107.29}, "sites": [["Rb", "2a", 0, 0, 0], ["Rb", "4g", 0, 0.3346, 0], ["Y", "4h", 0, 0.1671, 0.5], ["Np", "2d", 0, 0.5, 0.5], ["Se", "4i", 0.2266, 0, 0.6988], ["Se", "8j", 0.2361, 0.3298, 0.6992]], "relaxed_in": "r²SCAN+rVV10", "starting_structure": "a calculated one from the Alexandria database"}, "values": {"sites": {"Np": {"isomer_shift_mm_per_s": 23, "quadrupole_coupling_mm_per_s": null}}}, "ground_state": {"method": "r²SCAN+rVV10", "program": "dft", "energy_above_hull_meV_per_atom": 2, "magnetic_order": "antiferromagnetic", "kind_of_order_is_decided_in_this_method": false}, "notes_on_the_results": {"notes": ["At Np the calculation gives a quadrupole coupling eQVzz of +25.05 mm/s, from Vzz = +12.8 at 57° to its shortest bond (to Se) and η = 0.02, with Vzz in 10²¹ V/m².", "No quadrupole coupling is given as a value, since the f shell may be partly filled, and this calculation can't be relied on for which of its orbitals are filled.", "No hyperfine field is given, since at Np it usually comes mostly from the 5f electrons' orbital moment, which needs spin–orbit coupling.", "The remaining notes are on the crystal's structure and ground state.", "The ground state's band edges weren't searched for again with spin–orbit coupling, so its gap with that may be too wide."]}, "run_times": {"this_property": ["r²SCAN+rVV10 single point with electric field gradients (24 atoms, 72 k-points, spin-polarised, 800 eV cutoff): 28 min on 16 vCPUs (Intel Xeon)."]}}